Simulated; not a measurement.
{"material": "amorphous Zn₀.₈Sr₀.₂O₁ on GaN", "family": "amorphous insulators on GaN and silicon carbide", "design": {"channel": "GaN", "host": "Zn", "guest": "Sr", "share": 0.2, "nitrogen": 0}, "what": "one cell of amorphous Zn₀.₈Sr₀.₂O₁", "formula": "Sr13Zn52O65", "method": "Quenched from the melt with the learned potential PET-MAD, which also gave the vibrations, and relaxed with its cell in r²SCAN (our DFT code). The gap with vibrations is from one snapshot, so its difference from the gap at rest is noisy. A gap is at Γ. It passes over one filled level for every 20 anions, and up to as many empty ones that are spread over fewer than ten atoms. The optical permittivity is from r²SCAN in VASP.", "check_against_measurements": {"summary": "Barriers for holes were compared with 18 photoemission values from three groups, mostly of simple oxides on GaN. A change of insulator within one group's values was 0.63 eV off, against 1.03 eV for predicting no change, but among the metal oxides alone it was hardly better than predicting no change. Barriers for electrons failed the same check (1.6 eV off, no better than no change), and oxynitrides, the interface's own dipole and the other properties are unchecked.", "properties": {"barrier for holes": {"bar": "missed, with an error in a change of 0.63 eV, where 0.5 was allowed and predicting no change gives 1.03", "least_change_taken_as_resolved": "0.65 eV"}}, "failed": {"barrier for electrons": "an error in a change of 1.63 eV, against a bar of 0.50 and 1.60 for predicting no change"}}, "known_limit": "Against 12 measured cases on GaN and SiC, ten of this method's conduction edges were within about 0.8 eV, as often high as low. MgO's was about 3 eV too low, and that of an oxide of Al and Ti 1.5 eV too high. So a change in the barrier for electrons between insulators was no better than predicting none.", "caveats": ["By our own rule, a cell is partly crystallised if its cations' strongest Bragg peak is over half a perfect crystal's. Glassy ones have 0.15 to 0.4 of it, and some lie between.", "The hybrid's gaps of these glasses can miss those of real films by about 2 eV either way. Silica's is 9.9 eV against a measured 8.9 (Afanas'ev and Stesmans, 2000), and MgO's barriers on GaN are 2.3 eV for holes and 0.1 for electrons, against a measured 1.2 and 2.8 (Supardan and colleagues, 2019)."], "quench_ps": 14.7, "partly_crystallised": false, "density_g_cm3": 5.095, "optical_permittivity_zz": 3.84, "gap_ev": {"r2scan": 1.739, "hse06": 2.875, "dielectric_dependent_pbe0": 3.698, "dielectric_dependent_pbe0_with_vibrations": 3.556}, "cations": {"Sr": {"anions_around": 6.846, "median_bond_angstrom": 2.609}, "Zn": {"anions_around": 3.731, "median_bond_angstrom": 1.965}}, "largest_force_left_ev_angstrom": 0.152, "structure_from_learned_potential": {"lattice_angstrom": [[12.274, 0.0, 0.0], [0.0, 12.274, 0.0], [0.0, 0.0, 12.274]], "sites_fractional": [["Zn", 0.9264, 0.9575, 0.6534], ["Sr", 0.2113, 0.0702, 0.2738], ["Zn", 0.4077, 0.6698, 0.4325], ["Zn", 0.7765, 0.4786, 0.2331], ["O", 0.5514, 0.2449, 0.3336], ["O", 0.0639, 0.4178, 0.2913], ["O", 0.0389, 0.9927, 0.153], ["O", 0.7916, 0.1206, 0.8703], ["Zn", 0.7206, 0.8472, 0.0425], ["O", 0.9496, 0.6232, 0.4299], ["Zn", 0.8907, 0.3546, 0.6371], ["O", 0.9223, 0.9153, 0.3863], ["O", 0.6364, 0.2907, 0.9404], ["Zn", 0.0165, 0.0305, 0.872], ["O", 0.6201, 0.1193, 0.1099], ["O", 0.5347, 0.1136, 0.5432], ["Zn", 0.4201, 0.9253, 0.2375], ["Zn", 0.5422, 0.5691, 0.8457], ["Sr", 0.1597, 0.7025, 0.5684], ["O", 0.4375, 0.4835, 0.935], ["O", 0.9082, 0.253, 0.1427], ["O", 0.414, 0.8028, 0.361], ["Zn", 0.5408, 0.2339, 0.8306], ["O", 0.7722, 0.8963, 0.1818], ["Zn", 0.5039, 0.9743, 0.9776], ["Zn", 0.828, 0.6707, 0.1594], ["O", 0.6364, 0.2569, 0.7013], ["O", 0.8911, 0.5211, 0.1337], ["Sr", 0.3844, 0.9382, 0.514], ["Zn", 0.0331, 0.6691, 0.3082], ["Sr", 0.6884, 0.2817, 0.4921], ["Zn", 0.9563, 0.4586, 0.4004], ["O", 0.4892, 0.715, 0.8556], ["Zn", 0.4942, 0.5207, 0.5668], ["Zn", 0.7707, 0.1718, 0.7267], ["O", 0.4449, 0.3509, 0.1336], ["Zn", 0.9953, 0.1357, 0.0994], ["Zn", 0.7908, 0.0024, 0.3723], ["O", 0.7405, 0.7746, 0.4879], ["Zn", 0.9265, 0.8966, 0.2194], ["O", 0.2629, 0.2344, 0.3796], ["O", 0.5505, 0.5969, 0.4412], ["Zn", 0.248, 0.8124, 0.3226], ["Zn", 0.6435, 0.9924, 0.1906], ["Zn", 0.2212, 0.8767, 0.898], ["O", 0.0599, 0.023, 0.6096], ["O", 0.7628, 0.9795, 0.6656], ["Zn", 0.8002, 0.2647, 0.2553], ["O", 0.403, 0.2487, 0.7524], ["Zn", 0.6669, 0.4236, 0.7284], ["O", 0.4128, 0.6114, 0.1791], ["O", 0.5471, 0.879, 0.6761], ["O", 0.0067, 0.3537, 0.5154], ["Zn", 0.0454, 0.3018, 0.8812], ["O", 0.3768, 0.9013, 0.9012], ["Zn", 0.5265, 0.3744, 0.999], ["Zn", 0.6901, 0.1441, 0.9795], ["Zn", 0.0546, 0.9792, 0.454], ["Zn", 0.615, 0.0175, 0.6281], ["Zn", 0.1144, 0.2902, 0.3559], ["O", 0.0227, 0.4114, 0.9999], ["Zn", 0.9897, 0.3926, 0.1561], ["O", 0.0605, 0.1437, 0.4001], ["O", 0.4695, 0.103, 0.8961], ["O", 0.7502, 0.7562, 0.7656], ["Zn", 0.3017, 0.3261, 0.2185], ["O", 0.1863, 0.6689, 0.3385], ["Zn", 0.1758, 0.3734, 0.0375], ["O", 0.2754, 0.8232, 0.6733], ["Zn", 0.4009, 0.8144, 0.7636], ["Zn", 0.4109, 0.273, 0.3936], ["O", 0.9382, 0.6395, 0.8567], ["O", 0.0423, 0.1568, 0.9511], ["Zn", 0.104, 0.4375, 0.5998], ["O", 0.802, 0.1583, 0.3711], ["Sr", 0.0467, 0.6158, 0.0293], ["O", 0.5175, 0.4856, 0.7118], ["Zn", 0.928, 0.1863, 0.4673], ["O", 0.3356, 0.5874, 0.5384], ["O", 0.1942, 0.916, 0.4283], ["O", 0.2166, 0.5116, 0.104], ["O", 0.3075, 0.0577, 0.645], ["O", 0.9287, 0.9196, 0.8177], ["O", 0.2087, 0.2392, 0.1318], ["O", 0.9413, 0.3719, 0.7858], ["Zn", 0.7763, 0.6392, 0.8815], ["O", 0.1692, 0.0052, 0.8368], ["Zn", 0.6087, 0.8075, 0.8218], ["O", 0.3358, 0.4399, 0.3245], ["Zn", 0.482, 0.2508, 0.6195], ["Sr", 0.3205, 0.4301, 0.7663], ["Zn", 0.7028, 0.8196, 0.6276], ["O", 0.6916, 0.3603, 0.1686], ["Sr", 0.3853, 0.756, 0.0453], ["O", 0.6922, 0.5091, 0.8651], ["O", 0.1713, 0.7735, 0.9967], ["O", 0.8105, 0.4002, 0.3676], ["O", 0.3994, 0.042, 0.3341], ["O", 0.2701, 0.8879, 0.1819], ["Zn", 0.1271, 0.8702, 0.1086], ["Zn", 0.9208, 0.7625, 0.7616], ["Sr", 0.6208, 0.7763, 0.326], ["O", 0.7667, 0.7064, 0.0211], ["Zn", 0.2674, 0.5671, 0.2502], ["O", 0.9703, 0.8012, 0.6167], ["Sr", 0.8113, 0.3884, 0.9831], ["Sr", 0.5332, 0.4848, 0.2729], ["Sr", 0.1826, 0.1838, 0.5691], ["O", 0.2045, 0.3269, 0.8875], ["O", 0.1122, 0.5553, 0.6921], ["O", 0.6534, 0.9237, 0.9242], ["Zn", 0.54, 0.0932, 0.3809], ["Sr", 0.7493, 0.5767, 0.4731], ["Zn", 0.9928, 0.5182, 0.7817], ["O", 0.8523, 0.2029, 0.6011], ["Zn", 0.1871, 0.9562, 0.6836], ["O", 0.4723, 0.3635, 0.5108], ["Zn", 0.5722, 0.2514, 0.1776], ["Zn", 0.3937, 0.0804, 0.7639], ["Zn", 0.7779, 0.9646, 0.8334], ["O", 0.2398, 0.3658, 0.5939], ["Sr", 0.2568, 0.1548, 0.9514], ["Zn", 0.3096, 0.4406, 0.4797], ["O", 0.639, 0.9759, 0.3507], ["O", 0.7169, 0.6202, 0.2656], ["Zn", 0.898, 0.7781, 0.4783], ["Zn", 0.3702, 0.5038, 0.0712], ["O", 0.5227, 0.8951, 0.122], ["O", 0.7628, 0.4387, 0.6069], ["O", 0.981, 0.7473, 0.184]]}, "structure_after_r2scan": {"lattice_angstrom": [[12.008, -0.079, -0.189], [-0.079, 12.255, 0.124], [-0.189, 0.124, 12.36]], "sites_fractional": [["Zn", 0.9243, 0.9632, 0.6573], ["Sr", 0.205, 0.0616, 0.2835], ["Zn", 0.4029, 0.6582, 0.4365], ["Zn", 0.7855, 0.485, 0.2106], ["O", 0.566, 0.2513, 0.3211], ["O", 0.0828, 0.3963, 0.3106], ["O", 0.0421, 0.0085, 0.1533], ["O", 0.7624, 0.1173, 0.8742], ["Zn", 0.7397, 0.8329, 0.0305], ["O", 0.9623, 0.6277, 0.4365], ["Zn", 0.8778, 0.3569, 0.6448], ["O", 0.9244, 0.9193, 0.3901], ["O", 0.6141, 0.2875, 0.9385], ["Zn", 0.0106, 0.0446, 0.8776], ["O", 0.6342, 0.1267, 0.1145], ["O", 0.5359, 0.1109, 0.532], ["Zn", 0.4152, 0.9187, 0.2374], ["Zn", 0.5308, 0.5734, 0.8347], ["Sr", 0.147, 0.6952, 0.5538], ["O", 0.4449, 0.4678, 0.9263], ["O", 0.9186, 0.2585, 0.1579], ["O", 0.4106, 0.7946, 0.3686], ["Zn", 0.5257, 0.2735, 0.815], ["O", 0.7745, 0.8837, 0.1742], ["Zn", 0.4984, 0.9515, 0.9836], ["Zn", 0.837, 0.6956, 0.1786], ["O", 0.6265, 0.2617, 0.6951], ["O", 0.9389, 0.5462, 0.1956], ["Sr", 0.3817, 0.9379, 0.5128], ["Zn", 0.032, 0.6479, 0.2953], ["Sr", 0.6842, 0.2818, 0.493], ["Zn", 0.9597, 0.4543, 0.3868], ["O", 0.477, 0.714, 0.8562], ["Zn", 0.5028, 0.5047, 0.5575], ["Zn", 0.7542, 0.1696, 0.7311], ["O", 0.4267, 0.3365, 0.1276], ["Zn", 0.0367, 0.164, 0.1017], ["Zn", 0.7921, 0.0041, 0.3868], ["O", 0.7411, 0.7707, 0.4861], ["Zn", 0.9288, 0.917, 0.2262], ["O", 0.2786, 0.2286, 0.3453], ["O", 0.5514, 0.5885, 0.4359], ["Zn", 0.2416, 0.8041, 0.3257], ["Zn", 0.6518, 0.9891, 0.182], ["Zn", 0.2019, 0.9028, 0.9077], ["O", 0.0597, 0.0338, 0.6184], ["O", 0.7603, 0.9733, 0.6664], ["Zn", 0.845, 0.2544, 0.2869], ["O", 0.3841, 0.2568, 0.7476], ["Zn", 0.6666, 0.4284, 0.7288], ["O", 0.4252, 0.606, 0.166], ["O", 0.5448, 0.873, 0.6673], ["O", 0.9762, 0.3589, 0.5188], ["Zn", 0.044, 0.3103, 0.8825], ["O", 0.366, 0.9007, 0.891], ["Zn", 0.5966, 0.4327, 0.9917], ["Zn", 0.6327, 0.1286, 0.9602], ["Zn", 0.0601, 0.9864, 0.4658], ["Zn", 0.6128, 0.0112, 0.6191], ["Zn", 0.1411, 0.2806, 0.4063], ["O", 0.0081, 0.4195, 0.0079], ["Zn", 0.0093, 0.3975, 0.169], ["O", 0.0621, 0.1405, 0.4119], ["O", 0.4762, 0.0935, 0.91], ["O", 0.7448, 0.7485, 0.7677], ["Zn", 0.2845, 0.3232, 0.2165], ["O", 0.1909, 0.6553, 0.3289], ["Zn", 0.1692, 0.397, 0.022], ["O", 0.2596, 0.8149, 0.6691], ["Zn", 0.3778, 0.7958, 0.7652], ["Zn", 0.4228, 0.2741, 0.3802], ["O", 0.9434, 0.6387, 0.8436], ["O", 0.993, 0.1751, 0.9468], ["Zn", 0.0946, 0.4322, 0.5868], ["O", 0.8098, 0.1574, 0.3997], ["Sr", 0.0274, 0.6305, 0.0262], ["O", 0.5144, 0.487, 0.7072], ["Zn", 0.9437, 0.1848, 0.4997], ["O", 0.3321, 0.571, 0.5431], ["O", 0.1883, 0.9023, 0.4329], ["O", 0.2258, 0.53, 0.0826], ["O", 0.3176, 0.0491, 0.6593], ["O", 0.9277, 0.9238, 0.8236], ["O", 0.186, 0.2515, 0.1077], ["O", 0.931, 0.3773, 0.7906], ["Zn", 0.7839, 0.6292, 0.8825], ["O", 0.1648, 0.0296, 0.8317], ["Zn", 0.6004, 0.8061, 0.8102], ["O", 0.3427, 0.4422, 0.3174], ["Zn", 0.4655, 0.2271, 0.616], ["Sr", 0.3143, 0.453, 0.7444], ["Zn", 0.7047, 0.8112, 0.6244], ["O", 0.6739, 0.4027, 0.1281], ["Sr", 0.3585, 0.7471, 0.047], ["O", 0.6834, 0.5077, 0.8703], ["O", 0.1559, 0.788, 0.9927], ["O", 0.805, 0.3997, 0.3489], ["O", 0.4011, 0.0332, 0.3323], ["O", 0.2636, 0.8776, 0.1849], ["Zn", 0.1121, 0.8687, 0.1174], ["Zn", 0.9191, 0.7695, 0.7616], ["Sr", 0.6145, 0.7745, 0.3233], ["O", 0.8117, 0.6994, 0.0206], ["Zn", 0.2773, 0.5668, 0.2368], ["O", 0.9704, 0.8087, 0.6187], ["Sr", 0.8235, 0.2996, 0.9809], ["Sr", 0.5418, 0.4835, 0.2681], ["Sr", 0.1897, 0.1914, 0.6919], ["O", 0.2008, 0.3387, 0.8722], ["O", 0.1233, 0.5396, 0.6861], ["O", 0.6496, 0.9076, 0.9252], ["Zn", 0.5444, 0.0958, 0.3651], ["Sr", 0.7586, 0.5746, 0.462], ["Zn", 0.9992, 0.5182, 0.7763], ["O", 0.8537, 0.2004, 0.6225], ["Zn", 0.1822, 0.9492, 0.682], ["O", 0.4657, 0.3508, 0.5119], ["Zn", 0.5769, 0.2633, 0.1611], ["Zn", 0.3883, 0.0374, 0.7934], ["Zn", 0.7728, 0.9647, 0.8355], ["O", 0.2134, 0.3383, 0.5526], ["Sr", 0.3444, 0.2327, 0.9737], ["Zn", 0.3073, 0.4334, 0.4674], ["O", 0.6434, 0.9758, 0.3423], ["O", 0.7217, 0.6239, 0.26], ["Zn", 0.9026, 0.7795, 0.4755], ["Zn", 0.3862, 0.4886, 0.0655], ["O", 0.5179, 0.8874, 0.1266], ["O", 0.7519, 0.4447, 0.6042], ["O", 0.9927, 0.7702, 0.191]]}, "run_times": ["r²SCAN and HSE06 on the channel's crystal in our DFT code (4 atoms): 11 s on 16 vCPUs (Intel Xeon).", "melt, quench and vibrations of the glass with PET-MAD, 6 runs (130 atoms): 2,488 to 2,893 s each on 4 vCPUs (AMD EPYC).", "r²SCAN relaxation of the glass in our DFT code, 6 runs (130 atoms): 944 to 1,927 s each on 16 vCPUs (Intel Xeon).", "levels of the glass in our DFT code, once with HSE06 and twice with dielectric-dependent PBE0, 6 runs (130 atoms): 876 to 1,721 s each on 16 vCPUs (Intel Xeon).", "melt and quench of the insulator on the channel with PET-MAD, 10 runs (317 atoms): 658 to 2,556 s each on 16 vCPUs (AMD EPYC, Intel Xeon).", "r²SCAN relaxation of the stack in our DFT code, 10 runs (407 atoms): 626 to 1,497 s each on 16 vCPUs (Intel Xeon)."]}